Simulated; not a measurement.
{"formula": "YCo2P2", "space_group": "P4/nmm", "property": "relaxed structure and formation energy", "method": {"name": "r²SCAN", "program": "dft", "known_error": "On magnetic metals in our tests, it missed measured formation enthalpies by 0.08 eV per atom and volumes by 2% on average. Its competing phases and elements may have used any of our builds. Put on one zero, their energies agreed within 0.13 meV per atom in nine of ten, but about one magnetic run in fifty ended in another state."}, "notes": ["A learned potential took the relaxation's first steps, and DFT finished it. No distortion of lower symmetry was looked for, except any that an order of spins or orbitals brings, so the crystal may be unstable against one.", "The hull is built from a list of measured and predicted phases of these elements, in the same method. Most of those were relaxed by a learned potential and then loosely by DFT, which in a few left the potential's cell as it was.", "In our tests the cohesive energies of 22 transition metals missed by 0.4 eV per atom on average, and a compound carries its elements' errors in proportion.", "The states at the Fermi level are averaged over about 0.1 eV.", "A label such as Co1 counts that element's sites, in the structure's order.", "The formation energy is relative to hcp Y (ferromagnetic in r²SCAN, unlike the real metal; the moments lower that metal by about 40 meV per Y atom), ferromagnetic fcc Co (lower in r²SCAN than its usual form) and black P (measured enthalpies usually start from red P or else from white P, which lies higher).", "r²SCAN puts the magnetic metals Cr, Fe and Co too low in energy beside many of their compounds, so one that has been made can seem unstable, most of all where that element is among its competing phases. In our tests, the formation energies of CoSb, Co₂P, Zr₂Co, HfCo₂, FeGe, FeSi and Cr₃Si lay about 0.1 to 0.2 eV per atom above measured ones, but those of Pt's alloys with Cr or Fe (CrPt₃, FePt, FePt₃ and Fe₃Pt) lay about as far below.", "r²SCAN can give a metal moments that are too large, or that the real one lacks, and can choose the wrong order."], "caution": "Some of these results are doubtful; see the notes after them.", "structure": {"origin_choice": 2, "cell": {"a": 3.912, "c": 8.975}, "sites": [["Y", "2c", 0.25, 0.25, 0.2556], ["Co", "2a", 0.75, 0.25, 0], ["Co", "2c", 0.25, 0.25, 0.6132], ["P", "2b", 0.75, 0.25, 0.5], ["P", "2c", 0.25, 0.25, 0.8674]], "relaxed_in": "r²SCAN", "before_relaxation": {"source": "a calculated one from the Alexandria database", "space_group": "P4/nmm", "origin_choice": 2, "cell": {"a": 3.923, "c": 9.062}, "sites": [["Y", "2c", 0.25, 0.25, 0.2556], ["Co", "2a", 0.75, 0.25, 0], ["Co", "2c", 0.25, 0.25, 0.6139], ["P", "2b", 0.75, 0.25, 0.5], ["P", "2c", 0.25, 0.25, 0.8656]]}}, "values": {"formation_energy_eV_per_atom": -0.99, "energy_above_hull_meV_per_atom": 43, "cohesive_energy_eV_per_atom": 5.06, "band_gap_eV": 0.0, "states_at_fermi_level_per_eV_per_atom": 0.44, "unenhanced_sommerfeld_coefficient_mJ_per_K2_per_mol_of_atoms": 1.03, "density_g_per_cm3": 6.5, "volume_Å3_per_atom": 13.74, "magnetic_order": "ferromagnetic", "kind_of_order_is_decided_in_this_method": false, "net_moment_μB_per_formula_unit": 0.67, "dimensions_of_bonding": 3, "is_polar": false, "nearest_neighbours_Å": {"Co–P": 2.2, "Y–P": 2.94}, "neighbours": {"Y": "8 P (4 at 2.94 and 4 at 2.98 Å) and 9 Co (4 at 3.01, 4 at 3.02 and 1 at 3.21 Å) [1 more P at 3.48 Å]", "Co1": "4 P at 2.29 Å, 4 Co at 2.77 Å and 4 Y at 3.02 Å [CoP₄ tetrahedron, angles 106 to 117°]", "Co2": "5 P (4 at 2.20 and 1 at 2.28 Å) and 5 Y (4 at 3.01 and 1 at 3.21 Å) [distorted CoP₅ square pyramid]", "P1": "4 Co at 2.20 Å and 4 Y at 2.94 Å", "P2": "5 Co (1 at 2.28 and 4 at 2.29 Å) and 4 Y at 2.98 Å"}, "shortest_distances_of_other_pairs_Å": {"Y–Y": 3.91}, "lowest_mixture_of_other_formulas": [{"formula": "YCo5P3", "space_group": "Pnma", "share_of_atoms": 0.6, "formation_energy_eV_per_atom": -0.772, "structure_is_from": "the Materials Project"}, {"formula": "YP", "space_group": "Fm-3m", "share_of_atoms": 0.267, "formation_energy_eV_per_atom": -1.872, "structure_is_from": "the Materials Project"}, {"formula": "CoP", "space_group": "Pnma", "share_of_atoms": 0.133, "formation_energy_eV_per_atom": -0.505, "structure_is_from": "the Materials Project"}], "energy_above_that_mixture_meV_per_atom": 40}, "notes_on_the_results": {"notes": ["Through its 8 P, Y shares faces with 4 Y and 5 Co, edges with 4 Y and 4 Co, and corners with 4 Y and 12 Co. Through its 4 P, Co1 shares edges with 4 Y and 4 Co, and corners with 8 Y and 8 Co (Co–P–Co 117 to 121°). Through its 5 P, Co2 shares faces with 5 Y, edges with 4 Co, and corners with 4 Y and 8 Co (Co–P–Co 121 to 125°).", "The crystal lies 43 meV per atom above another structure of this formula, one built by analogy with a form of SmCo₂P₂, in space group I4/mmm. That structure has a formation energy of −1.033 eV per atom and 13.7 Å³ per atom, and is listed with 5 atoms in its primitive cell. On its own mesh of k-points, that structure's gap is zero in r²SCAN (a full calculation may find another magnetic order, and a gap that differs by about 1 eV).", "The magnetic order is undecided, since the lowest states are too close to rank with confidence."]}, "run_times": {"relaxation_and_ground_state": ["The learned potential PET-OMat, first guess at the structure, which DFT may not use (10 atoms): 10 s on 4 vCPUs (AMD EPYC).", "r²SCAN single point, 8 runs (10 atoms): from 6 s (294 k-points, light settings) to 29 s (648 k-points, spin-polarised) on 4 vCPUs, summing to 2.4 min.", "r²SCAN single point, 10 runs (spin-polarised): from 13 s (10 atoms, 800 k-points) to 44 s (40 atoms, 128 k-points, light settings) on 16 vCPUs (AMD EPYC), summing to 4.1 min.", "r²SCAN relaxation, 2 runs (spin-polarised): 14 s (10 atoms, 294 k-points, 6 steps) and 27 s (20 atoms, 147 k-points, 5 steps) on 16 vCPUs (AMD EPYC).", "r²SCAN relaxation (10 atoms, 294 k-points, 5 steps): 20 s on 4 vCPUs (AMD EPYC).", "r²SCAN single point (10 atoms, 294 k-points, spin-polarised, light settings): 3.6 min on 4 vCPUs (AMD EPYC).", "r²SCAN relaxation, 2 runs (20 atoms, 196 k-points, spin-polarised, 6 steps): 3.6 to 4.1 min each on 16 vCPUs (AMD EPYC).", "r²SCAN single point with band energies (10 atoms, 800 k-points, bands at 160 k-points, spin-polarised): 14 s on 16 vCPUs (AMD EPYC).", "Together these used 3.8 vCPU-hours."]}}